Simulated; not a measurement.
{"material": "Cu on CdSe(10-10)", "family": "semiconductors under one contact", "design": {"semiconductor": "CdSe", "face": "(10-10)", "contact": "Cu"}, "name": "Cu on CdSe(10-10)", "semiconductor": "CdSe", "semiconductor_face": "(10-10)", "contact": "Cu", "contact_structure": "fcc", "contact_space_group": "Fm-3m", "spin": "none, so any magnetic order is left out", "terminating_element": null, "segregated_element": null, "method": "Periodic cells of alternating semiconductor and contact, each with two interfaces and its own orientation of the contact, which takes the strain. The learned potential PET-MAD chose each cell's endings and arrangement. Our DFT code then relaxed all but the semiconductor's middle in r²SCAN (PAW, 480 eV). A barrier joins r²SCAN's Fermi level to the bulk's HSE06 band edges through the electrostatic potential in that middle, with spin–orbit coupling in the valence edge. It and the interface energy are means of the cell's two interfaces. The interface energy is against the bulk semiconductor and the strained contact, whose strain energy is the learned potential's, at the chemical potentials given, which are in the middle of any range that is left free, and against the pure element for any added atoms. That with no reservoir has each cell at the potentials that favour it least, of those that the two crystals allow. A relaxation has settled once its forces are under 0.12 eV/Å and the next step promises under 0.03 eV, or once they are under 0.35 eV/Å and two steps have gained under 0.03 eV.", "check_against_measurements": {"summary": "The calculated electron barriers were compared with 84 published values, for cleanly laid metals and a few silicides on 16 semiconductors, and their difference between two semiconductors under one contact was 0.42 eV off (root mean square), or 0.38 eV without two partly finished cases. Diamond, SiC, GaN and ZnO were then set aside, as their barriers had been 0.6 to 1.2 eV off in separate checks of changing the contact, and on the other eleven it was 0.30 eV off, against 0.58 eV for predicting none, with barriers that were 0.16 eV too low on average, and nearly 0.4 eV on ZnS, ZnTe and CdTe. The difference between two contacts on one III–V crystal was worse than predicting none, and so was that between two nitrides or other such compounds on Si or Ge. On Ge, counting a later comparison, six of the seven contacts that were calculated under 0.35 eV measure 0.49 to 0.60. The ordered alloys, InAs, GaSb, AlSb, AlP, BP, BAs, BeTe, CdSe, the polar faces of CdS, compound contacts on any of these but Si and Ge, hole barriers, interface energies and the effect of changing the face are unchecked.", "properties": {"electron barrier": {"bar": "missed, with an error in a change of 0.42 eV, against a bar of 0.40 and 1.50 for predicting no change, once two partly finished cases are counted", "least_change_taken_as_resolved": "0.45 eV"}}, "failed": {"a barrier's change between two contacts on one III–V crystal": "an error in a change of 0.22 eV, against a bar of 0.40 and 0.17 for predicting no change", "a barrier's change between two nitrides or other such compounds on Si or Ge": "an error in a change of 0.36 eV, against a bar of 0.40 and 0.26 for predicting no change"}}, "notes": ["every interface is clean and at 0 K; the search lets the outer 3 to 4 Å of each crystal mix, which for a reactive metal can take up most or all of the contact, as that may be only 11 Å thick", "the search is short and can miss the lowest arrangement, and the barriers have no image lowering or band bending", "the k-mesh is shifted to leave out the zone's centre, so states at a band's very edge aren't sampled; a negative barrier means that the Fermi level lies in the band, and its size is rough", "VASP supplied the band edges' small steps from the k-mesh to the true extrema, and the spin–orbit shift"], "caution": "Some of these results are doubtful; see the notes after them.", "electron_barrier_eV": -0.01, "hole_barrier_eV": 1.43, "hse06_band_gap_eV": 1.41, "interface_energy_J_per_m2": 1.0, "interface_energy_with_no_reservoir_J_per_m2": 1.35, "values_are": "means over the cells", "cells_without_a_result": 0, "barrier_standard_error_eV": 0.07, "barrier_standard_error_is": "from the difference between a cell's two interfaces", "chemical_potentials_against_the_elements_eV": {"Cd": -0.76, "Se": -0.76, "Cu": 0.0}, "cells": [{"contact_face": "(100)", "contact_strains_percent": [4.1, -0.8], "area_angstrom2": 92.4, "formula": "Cd35Cu112Se41", "electron_barrier_eV": 0.07, "hole_barrier_eV": 1.34, "interface_energy_J_per_m2": 0.95, "rough_electron_barriers_at_the_semiconductors_upper_and_lower_faces_from_the_field_in_its_middle_eV": [-0.2, 0.35], "depth_of_the_deepest_atom_whose_bonding_differs_from_the_bulks_angstrom": 3.7, "k_mesh": [4, 2, 1], "largest_force_eV_per_angstrom": 0.035, "relaxation_settled": true, "thickest_mixed_layer_angstrom": 0.0, "contact_atoms": 112, "contact_atoms_over_3.6_angstrom_from_the_semiconductors": 75, "structure_from_the_learned_potential": {"lattice_angstrom": [[4.346, 7.089, 0.0], [-8.692, 7.089, 0.0], [-1.029, 2.062, 37.341]], "species": ["Cu", "Cu", "Cu", "Cu", "Cu", "Cu", "Cu", "Cu", "Cu", "Cu", "Cu", "Cu", "Cu", "Cu", "Cu", "Cu", "Cu", "Cu", "Cu", "Cu", "Cu", "Cu", "Cu", "Cu", "Cu", "Cu", "Cu", "Cu", "Se", "Se", "Se", "Se", "Se", "Se", "Cd", "Cd", "Cd", "Se", "Se", "Cd", "Se", "Cd", "Cd", "Se", "Cd", "Se", "Cd", "Se", "Cd", "Se", "Cd", "Se", "Cd", "Se", "Cd", "Se", "Cd", "Se", "Cd", "Se", "Cd", "Se", "Cd", "Se", "Cd", "Se", "Cd", "Se", "Cd", "Se", "Cd", "Se", "Cd", "Se", "Cd", "Se", "Cd", "Se", "Cd", "Se", "Cd", "Se", "Cd", "Se", "Cd", "Se", "Cd", "Se", "Cd", "Se", "Se", "Se", "Cd", "Se", "Cd", "Cd", "Cd", "Cd", "Cd", "Se", "Se", "Se", "Se", "Se", "Cu", "Cu", "Cu", "Cu", "Cu", "Cu", "Cu", "Cu", "Cu", "Cu", "Cu", "Cu", "Cu", "Cu", "Cu", "Cu", "Cu", "Cu", "Cu", "Cu", "Cu", "Cu", "Cu", "Cu", "Cu", "Cu", "Cu", "Cu", "Cu", "Cu", "Cu", "Cu", "Cu", "Cu", "Cu", "Cu", "Cu", "Cu", "Cu", "Cu", "Cu", "Cu", "Cu", "Cu", "Cu", "Cu", "Cu", "Cu", "Cu", "Cu", "Cu", "Cu", "Cu", "Cu", "Cu", "Cu", "Cu", "Cu", "Cu", "Cu", "Cu", "Cu", "Cu", "Cu", "Cu", "Cu", "Cu", "Cu", "Cu", "Cu", "Cu", "Cu", "Cu", "Cu", "Cu", "Cu", "Cu", "Cu", "Cu", "Cu", "Cu", "Cu", "Cu", "Cu"], "cartesian_positions_angstrom": [[1.906, 5.372, -14.372], [-4.907, 9.325, -14.342], [-1.204, 3.298, -14.341], [1.278, 2.78, -14.35], [0.045, 8.363, -14.316], [-8.033, 7.38, -14.336], [-0.586, 5.866, -14.306], [-3.082, 6.359, -14.284], [2.521, 7.882, -14.317], [-4.274, 11.944, -14.307], [-1.826, 11.393, -14.273], [-5.554, 6.851, -14.274], [-2.442, 8.844, -14.258], [-3.681, 3.804, -14.261], [-5.868, 10.877, -12.694], [0.398, 4.265, -12.65], [-6.528, 8.458, -12.573], [3.466, 6.399, -12.573], [-2.75, 2.278, -12.541], [-1.474, 7.314, -12.505], [-3.393, 10.329, -12.528], [-4.65, 5.366, -12.532], [-2.092, 4.84, -12.508], [-0.908, 9.809, -12.481], [-7.122, 5.874, -12.472], [-4.043, 7.838, -12.415], [1.026, 6.876, -12.5], [-0.227, 1.855, -12.503], [-4.541, 11.827, -10.982], [-3.663, 3.857, -10.973], [-0.377, 5.691, -10.967], [-2.44, 8.582, -10.718], [2.655, 7.948, -10.87], [-5.859, 7.17, -10.72], [1.438, 3.038, -10.506], [-1.922, 11.295, -10.281], [2.167, 6.92, -8.307], [2.048, 4.224, -8.206], [-2.163, 4.409, -8.266], [-6.489, 7.118, -7.943], [-2.135, 11.568, -7.743], [-2.113, 7.03, -8.253], [0.198, 10.594, -6.864], [0.066, 7.919, -6.985], [-4.445, 10.602, -6.887], [-4.249, 7.976, -6.903], [-0.154, 3.55, -6.866], [-0.082, 0.851, -6.954], [0.0, 7.088, -4.391], [0.0, 4.424, -4.391], [-4.346, 7.088, -4.391], [-4.346, 4.424, -4.391], [-4.346, 14.177, -4.391], [-4.346, 11.513, -4.391], [-2.173, 3.544, -3.136], [2.173, 7.968, -3.136], [-2.173, 10.633, -3.136], [-2.173, 7.968, -3.136], [-6.519, 10.633, -3.136], [-6.519, 7.968, -3.136], [2.173, 7.088, -0.627], [2.173, 4.424, -0.627], [-2.173, 7.088, -0.627], [-2.173, 4.424, -0.627], [-6.519, 7.088, -0.627], [-2.173, 11.513, -0.627], [0.0, 3.544, 0.627], [0.0, 0.879, 0.627], [0.0, 10.633, 0.627], [0.0, 7.968, 0.627], [-4.346, 10.633, 0.627], [-4.346, 7.968, 0.627], [-4.346, 14.177, 3.136], [-4.346, 11.513, 3.136], [0.0, 7.088, 3.136], [0.0, 4.424, 3.136], [-4.346, 7.088, 3.136], [-4.346, 4.424, 3.136], [-6.519, 10.633, 4.391], [-6.519, 7.968, 4.391], [-2.173, 3.544, 4.391], [2.173, 7.968, 4.391], [-2.173, 10.633, 4.391], [-2.173, 7.968, 4.391], [-6.473, 6.958, 6.794], [-2.076, 11.416, 6.997], [2.083, 7.068, 6.882], [2.308, 4.447, 6.902], [-2.281, 7.046, 6.867], [-2.196, 4.38, 6.974], [0.032, 0.927, 7.822], [-4.443, 8.046, 8.085], [0.103, 3.566, 7.993], [-0.108, 7.805, 8.184], [0.051, 10.478, 8.333], [-4.264, 10.734, 8.36], [-8.112, 7.814, 10.344], [-5.153, 7.292, 10.474], [-0.541, 6.654, 10.524], [-4.355, 12.219, 10.707], [1.031, 3.56, 10.726], [-3.821, 4.595, 10.782], [2.181, 8.377, 10.936], [-2.484, 9.201, 10.942], [-6.572, 8.847, 12.391], [-7.153, 6.351, 12.406], [-5.968, 11.414, 12.415], [-0.984, 10.455, 12.466], [-0.401, 2.368, 12.443], [-2.199, 5.426, 12.473], [-3.455, 10.893, 12.505], [3.334, 6.852, 12.5], [0.209, 4.932, 12.506], [-2.877, 2.93, 12.525], [-4.716, 5.875, 12.629], [-4.069, 8.398, 12.611], [-1.573, 7.858, 12.659], [0.867, 7.379, 12.658], [1.179, 3.321, 14.222], [-8.126, 7.887, 14.221], [-4.405, 12.438, 14.23], [-5.666, 7.413, 14.239], [-5.066, 9.942, 14.264], [-1.3, 3.865, 14.291], [2.453, 8.445, 14.275], [-1.936, 11.958, 14.294], [-3.779, 4.344, 14.323], [-0.672, 6.346, 14.308], [1.826, 5.812, 14.297], [-2.531, 9.47, 14.321], [-0.052, 8.961, 14.341], [-3.156, 6.863, 14.353], [0.265, 4.831, 16.045], [-0.35, 2.321, 16.017], [3.365, 6.88, 15.998], [-5.959, 11.426, 16.044], [-2.222, 5.354, 16.072], [-2.832, 2.833, 16.06], [0.891, 7.382, 16.015], [-4.109, 8.429, 16.016], [-4.731, 5.89, 16.034], [-0.993, 10.458, 16.069], [-1.606, 7.905, 16.034], [-6.589, 8.911, 16.02], [-7.21, 6.397, 16.016], [-3.492, 10.96, 16.033], [-1.286, 3.835, 17.802], [2.437, 8.386, 17.782], [1.81, 5.872, 17.783], [1.19, 3.328, 17.801], [-3.786, 4.368, 17.788], [-0.052, 8.906, 17.781], [-0.668, 6.383, 17.774], [-5.651, 7.402, 17.77], [-1.936, 11.974, 17.785], [-2.547, 9.429, 17.775], [-3.167, 6.904, 17.77], [-8.13, 7.892, 17.783], [-4.412, 12.467, 17.781], [-5.025, 9.922, 17.792], [-2.855, 2.838, 19.526], [0.88, 7.391, 19.536], [0.258, 4.872, 19.54], [-0.361, 2.311, 19.534], [-0.998, 10.446, 19.52], [-1.612, 7.907, 19.527], [-2.236, 5.39, 19.52], [-7.199, 6.38, 19.544], [-3.474, 10.944, 19.537], [-4.089, 8.398, 19.531], [-4.72, 5.89, 19.535], [3.365, 6.877, 19.554], [-5.95, 11.444, 19.538], [-6.566, 8.89, 19.54], [-0.066, 8.933, 21.257], [-0.685, 6.395, 21.277], [-1.304, 3.855, 21.245], [2.434, 8.419, 21.278], [-2.547, 9.427, 21.284], [-3.17, 6.9, 21.303], [-3.791, 4.37, 21.275], [-4.392, 12.441, 21.31], [-5.017, 9.904, 21.272], [-5.644, 7.381, 21.313], [-1.922, 11.953, 21.301], [1.82, 5.869, 21.293], [1.192, 3.325, 21.26], [-8.111, 7.895, 21.297]]}, "structure_relaxed_in_r2scan": {"lattice_angstrom": [[4.346, 7.089, 0.0], [-8.692, 7.089, 0.0], [-1.039, 2.065, 37.354]], "species": ["Cu", "Cu", "Cu", "Cu", "Cu", "Cu", "Cu", "Cu", "Cu", "Cu", "Cu", "Cu", "Cu", "Cu", "Cu", "Cu", "Cu", "Cu", "Cu", "Cu", "Cu", "Cu", "Cu", "Cu", "Cu", "Cu", "Cu", "Cu", "Se", "Se", "Se", "Se", "Se", "Se", "Cd", "Cd", "Cd", "Se", "Se", "Cd", "Se", "Cd", "Cd", "Se", "Cd", "Se", "Cd", "Se", "Cd", "Se", "Cd", "Se", "Cd", "Se", "Cd", "Se", "Cd", "Se", "Cd", "Se", "Cd", "Se", "Cd", "Se", "Cd", "Se", "Cd", "Se", "Cd", "Se", "Cd", "Se", "Cd", "Se", "Cd", "Se", "Cd", "Se", "Cd", "Se", "Cd", "Se", "Cd", "Se", "Cd", "Se", "Cd", "Se", "Cd", "Se", "Se", "Se", "Cd", "Se", "Cd", "Cd", "Cd", "Cd", "Cd", "Se", "Se", "Se", "Se", "Se", "Cu", "Cu", "Cu", "Cu", "Cu", "Cu", "Cu", "Cu", "Cu", "Cu", "Cu", "Cu", "Cu", "Cu", "Cu", "Cu", "Cu", "Cu", "Cu", "Cu", "Cu", "Cu", "Cu", "Cu", "Cu", "Cu", "Cu", "Cu", "Cu", "Cu", "Cu", "Cu", "Cu", "Cu", "Cu", "Cu", "Cu", "Cu", "Cu", "Cu", "Cu", "Cu", "Cu", "Cu", "Cu", "Cu", "Cu", "Cu", "Cu", "Cu", "Cu", "Cu", "Cu", "Cu", "Cu", "Cu", "Cu", "Cu", "Cu", "Cu", "Cu", "Cu", "Cu", "Cu", "Cu", "Cu", "Cu", "Cu", "Cu", "Cu", "Cu", "Cu", "Cu", "Cu", "Cu", "Cu", "Cu", "Cu", "Cu", "Cu", "Cu", "Cu", "Cu", "Cu"], "cartesian_positions_angstrom": [[1.916, 5.375, -14.362], [-4.885, 9.314, -14.335], [-1.208, 3.302, -14.336], [1.284, 2.77, -14.36], [0.047, 8.368, -14.313], [-8.023, 7.358, -14.325], [-0.575, 5.869, -14.299], [-3.078, 6.364, -14.273], [2.531, 7.885, -14.316], [-4.27, 11.937, -14.307], [-1.819, 11.395, -14.267], [-5.55, 6.849, -14.274], [-2.433, 8.838, -14.258], [-3.677, 3.809, -14.274], [-5.865, 10.856, -12.704], [0.419, 4.237, -12.655], [-6.527, 8.454, -12.58], [3.473, 6.394, -12.569], [-2.758, 2.287, -12.548], [-1.463, 7.328, -12.496], [-3.375, 10.34, -12.543], [-4.653, 5.369, -12.534], [-2.089, 4.85, -12.526], [-0.902, 9.82, -12.489], [-7.115, 5.86, -12.448], [-4.04, 7.847, -12.396], [1.035, 6.882, -12.502], [-0.224, 1.847, -12.513], [-4.545, 11.8, -11.001], [-3.67, 3.883, -10.99], [-0.353, 5.648, -10.994], [-2.436, 8.522, -10.671], [2.668, 7.968, -10.876], [-5.902, 7.202, -10.701], [1.463, 3.011, -10.507], [-1.937, 11.217, -10.28], [2.162, 6.929, -8.359], [2.041, 4.222, -8.197], [-2.166, 4.43, -8.212], [-6.494, 7.117, -7.978], [-2.141, 11.563, -7.746], [-2.115, 7.052, -8.279], [0.187, 10.572, -6.874], [0.075, 7.906, -6.983], [-4.45, 10.591, -6.898], [-4.257, 7.968, -6.895], [-0.156, 3.531, -6.865], [-0.087, 0.832, -6.953], [0.0, 7.088, -4.391], [0.0, 4.424, -4.391], [-4.346, 7.088, -4.391], [-4.346, 4.424, -4.391], [-4.346, 14.177, -4.391], [-4.346, 11.513, -4.391], [-2.173, 3.544, -3.136], [2.173, 7.968, -3.136], [-2.173, 10.633, -3.136], [-2.173, 7.968, -3.136], [-6.519, 10.633, -3.136], [-6.519, 7.968, -3.136], [2.173, 7.088, -0.627], [2.173, 4.424, -0.627], [-2.173, 7.088, -0.627], [-2.173, 4.424, -0.627], [-6.519, 7.088, -0.627], [-2.173, 11.513, -0.627], [0.0, 3.544, 0.627], [0.0, 0.879, 0.627], [0.0, 10.633, 0.627], [0.0, 7.968, 0.627], [-4.346, 10.633, 0.627], [-4.346, 7.968, 0.627], [-4.346, 14.177, 3.136], [-4.346, 11.513, 3.136], [0.0, 7.088, 3.136], [0.0, 4.424, 3.136], [-4.346, 7.088, 3.136], [-4.346, 4.424, 3.136], [-6.519, 10.633, 4.391], [-6.519, 7.968, 4.391], [-2.173, 3.544, 4.391], [2.173, 7.968, 4.391], [-2.173, 10.633, 4.391], [-2.173, 7.968, 4.391], [-6.486, 6.957, 6.801], [-2.079, 11.414, 6.982], [2.088, 7.072, 6.892], [2.303, 4.449, 6.891], [-2.283, 7.04, 6.867], [-2.19, 4.372, 6.97], [0.026, 0.938, 7.833], [-4.441, 8.048, 8.052], [0.106, 3.577, 8.025], [-0.113, 7.815, 8.166], [0.043, 10.494, 8.347], [-4.271, 10.735, 8.361], [-8.108, 7.79, 10.362], [-5.163, 7.3, 10.457], [-0.546, 6.629, 10.507], [-4.352, 12.185, 10.674], [1.005, 3.582, 10.72], [-3.838, 4.604, 10.77], [2.161, 8.373, 10.942], [-2.484, 9.174, 10.958], [-6.554, 8.838, 12.387], [-7.149, 6.357, 12.415], [-5.971, 11.425, 12.395], [-0.984, 10.451, 12.452], [-0.398, 2.356, 12.423], [-2.202, 5.421, 12.46], [-3.451, 10.906, 12.486], [3.34, 6.864, 12.494], [0.201, 4.939, 12.5], [-2.88, 2.928, 12.511], [-4.719, 5.885, 12.619], [-4.076, 8.391, 12.603], [-1.556, 7.838, 12.649], [0.859, 7.366, 12.647], [1.178, 3.321, 14.202], [-8.131, 7.892, 14.212], [-4.398, 12.452, 14.22], [-5.659, 7.413, 14.25], [-5.064, 9.95, 14.248], [-1.301, 3.851, 14.277], [2.445, 8.44, 14.268], [-1.936, 11.95, 14.28], [-3.775, 4.348, 14.305], [-0.672, 6.34, 14.314], [1.839, 5.815, 14.285], [-2.533, 9.462, 14.3], [-0.048, 8.967, 14.327], [-3.156, 6.862, 14.339], [0.269, 4.832, 16.04], [-0.354, 2.325, 16.012], [3.365, 6.881, 16.007], [-5.958, 11.427, 16.038], [-2.223, 5.352, 16.07], [-2.835, 2.833, 16.057], [0.891, 7.382, 16.013], [-4.104, 8.434, 16.016], [-4.728, 5.882, 16.036], [-0.992, 10.455, 16.057], [-1.608, 7.909, 16.034], [-6.59, 8.912, 16.014], [-7.205, 6.394, 16.018], [-3.491, 10.959, 16.026], [-1.287, 3.837, 17.805], [2.436, 8.393, 17.777], [1.811, 5.874, 17.789], [1.19, 3.329, 17.796], [-3.788, 4.359, 17.785], [-0.055, 8.908, 17.784], [-0.671, 6.383, 17.771], [-5.648, 7.403, 17.768], [-1.932, 11.966, 17.789], [-2.544, 9.433, 17.774], [-3.169, 6.903, 17.775], [-8.133, 7.895, 17.782], [-4.41, 12.464, 17.776], [-5.026, 9.923, 17.79], [-2.856, 2.835, 19.539], [0.88, 7.391, 19.532], [0.257, 4.872, 19.547], [-0.366, 2.313, 19.532], [-0.997, 10.445, 19.529], [-1.612, 7.906, 19.534], [-2.235, 5.387, 19.522], [-7.2, 6.383, 19.536], [-3.478, 10.946, 19.542], [-4.091, 8.402, 19.527], [-4.72, 5.887, 19.539], [3.363, 6.879, 19.556], [-5.952, 11.446, 19.535], [-6.569, 8.892, 19.542], [-0.065, 8.933, 21.271], [-0.688, 6.398, 21.283], [-1.304, 3.851, 21.261], [2.433, 8.417, 21.286], [-2.549, 9.427, 21.292], [-3.174, 6.909, 21.307], [-3.792, 4.371, 21.283], [-4.394, 12.445, 21.312], [-5.02, 9.902, 21.274], [-5.648, 7.385, 21.314], [-1.927, 11.955, 21.304], [1.82, 5.868, 21.306], [1.19, 3.322, 21.265], [-8.116, 7.895, 21.3]]}}, {"contact_face": "(110)", "contact_strains_percent": [3.1, -0.9], "area_angstrom2": 92.4, "formula": "Cd37Cu99Se42", "electron_barrier_eV": -0.03, "hole_barrier_eV": 1.45, "interface_energy_J_per_m2": 1.07, "rough_electron_barriers_at_the_semiconductors_upper_and_lower_faces_from_the_field_in_its_middle_eV": [-0.1, 0.04], "depth_of_the_deepest_atom_whose_bonding_differs_from_the_bulks_angstrom": 3.6, "k_mesh": [4, 2, 1], "largest_force_eV_per_angstrom": 0.084, "relaxation_settled": true, "thickest_mixed_layer_angstrom": 0.9, "contact_atoms": 99, "contact_atoms_over_3.6_angstrom_from_the_semiconductors": 59, "structure_from_the_learned_potential": {"lattice_angstrom": [[0.0, 7.089, 0.0], [-13.038, 0.0, 0.0], [6.048, 2.761, 36.937]], "species": ["Cu", "Cu", "Cu", "Cu", "Cu", "Cu", "Cu", "Cu", "Cu", "Cu", "Cu", "Cu", "Cu", "Cu", "Cu", "Cu", "Cu", "Cu", "Cu", "Cu", "Cu", "Cu", "Cu", "Cu", "Cu", "Cu", "Cu", "Cu", "Cu", "Se", "Cu", "Se", "Se", "Se", "Se", "Se", "Cd", "Cd", "Se", "Cd", "Se", "Se", "Cd", "Cd", "Cd", "Se", "Cd", "Se", "Cd", "Se", "Cd", "Se", "Cd", "Se", "Cd", "Se", "Cd", "Se", "Cd", "Se", "Cd", "Se", "Cd", "Se", "Cd", "Se", "Cd", "Se", "Cd", "Se", "Cd", "Se", "Cd", "Se", "Cd", "Se", "Cd", "Se", "Cd", "Se", "Cd", "Se", "Cd", "Se", "Cd", "Se", "Cd", "Se", "Cd", "Se", "Cd", "Se", "Se", "Cd", "Cd", "Se", "Se", "Cd", "Cd", "Se", "Cd", "Se", "Cd", "Se", "Se", "Se", "Se", "Cu", "Cd", "Cd", "Cu", "Cu", "Cu", "Cu", "Cu", "Cu", "Cu", "Cu", "Cu", "Cu", "Cu", "Cu", "Cu", "Cu", "Cu", "Cu", "Cu", "Cu", "Cu", "Cu", "Cu", "Cu", "Cu", "Cu", "Cu", "Cu", "Cu", "Cu", "Cu", "Cu", "Cu", "Cu", "Cu", "Cu", "Cu", "Cu", "Cu", "Cu", "Cu", "Cu", "Cu", "Cu", "Cu", "Cu", "Cu", "Cu", "Cu", "Cu", "Cu", "Cu", "Cu", "Cu", "Cu", "Cu", "Cu", "Cu", "Cu", "Cu", "Cu", "Cu", "Cu", "Cu", "Cu", "Cu", "Cu", "Cu", "Cu", "Cu"], "cartesian_positions_angstrom": [[-11.313, 2.363, -15.011], [-11.307, 5.851, -15.016], [-8.707, 5.889, -14.994], [-8.7, 2.314, -14.983], [-0.894, 5.863, -15.003], [-6.102, 5.862, -14.958], [-0.889, 2.332, -14.991], [-6.101, 2.337, -14.956], [-3.487, 5.873, -14.97], [-3.493, 2.323, -14.961], [-12.622, 0.543, -13.86], [-10.022, 0.565, -13.838], [-4.805, 0.546, -13.758], [-2.195, 0.552, -13.754], [-7.392, 4.107, -13.727], [-2.183, 4.103, -13.739], [-12.615, 4.11, -13.73], [-4.779, 4.114, -13.702], [-7.403, 0.526, -13.684], [-10.004, 4.115, -13.702], [-11.355, 2.193, -12.505], [-8.707, 2.251, -12.475], [-11.296, 5.998, -12.481], [-0.891, 2.252, -12.451], [-6.043, 2.336, -12.423], [-3.461, 2.273, -12.418], [-0.889, 5.97, -12.444], [-3.456, 5.918, -12.397], [-6.063, 5.907, -12.389], [-8.637, 4.534, -11.658], [-8.997, 7.014, -11.653], [-12.623, 4.156, -11.274], [-4.794, 4.117, -11.214], [-2.199, 0.547, -11.024], [-6.799, 0.615, -10.96], [-11.063, 0.564, -10.593], [-2.182, 3.966, -10.59], [-10.223, 3.07, -10.073], [-6.538, 4.288, -8.398], [-2.235, -0.015, -8.205], [-2.198, 4.41, -8.036], [-10.778, 4.311, -7.887], [-6.526, 6.877, -8.176], [-10.836, 6.952, -7.982], [-8.443, 3.525, -6.825], [-8.636, 0.847, -6.931], [-4.514, 3.575, -6.917], [-4.399, 0.873, -6.97], [-13.059, 3.461, -6.85], [-13.08, 0.815, -6.944], [-4.346, 7.088, -4.391], [-4.346, 4.424, -4.391], [-13.038, 7.088, -4.391], [-13.038, 4.424, -4.391], [-8.692, 7.088, -4.391], [-8.692, 4.424, -4.391], [-6.519, 3.544, -3.136], [-6.519, 0.879, -3.136], [-2.173, 3.544, -3.136], [-2.173, 0.879, -3.136], [-10.865, 3.544, -3.136], [-10.865, 0.879, -3.136], [-2.173, 7.088, -0.627], [-2.173, 4.424, -0.627], [-10.865, 7.088, -0.627], [-10.865, 4.424, -0.627], [-6.519, 7.088, -0.627], [-6.519, 4.424, -0.627], [-4.346, 3.544, 0.627], [-4.346, 0.879, 0.627], [-13.038, 3.544, 0.627], [-13.038, 0.879, 0.627], [-8.692, 3.544, 0.627], [-8.692, 0.879, 0.627], [-13.038, 7.088, 3.136], [-13.038, 4.424, 3.136], [-8.692, 7.088, 3.136], [-8.692, 4.424, 3.136], [-4.346, 7.088, 3.136], [-4.346, 4.424, 3.136], [-2.173, 3.544, 4.391], [-2.173, 0.879, 4.391], [-10.865, 3.544, 4.391], [-10.865, 0.879, 4.391], [-6.519, 3.544, 4.391], [-6.519, 0.879, 4.391], [-10.901, 7.054, 6.884], [-10.975, 4.396, 6.937], [-6.528, 7.066, 6.846], [-6.562, 4.423, 6.892], [-2.077, 7.025, 6.867], [-2.078, 4.372, 6.96], [-4.311, 0.91, 7.946], [-8.757, 3.547, 8.077], [-4.34, 3.553, 8.047], [-8.695, 0.897, 8.062], [-13.019, 0.806, 8.286], [-13.023, 3.48, 8.415], [-4.441, 0.064, 10.384], [-4.599, 4.553, 10.504], [-8.449, 0.055, 10.512], [-8.868, 4.503, 10.602], [-12.998, 6.977, 10.753], [-13.015, 4.282, 11.024], [-2.318, 1.175, 11.707], [-6.405, 1.408, 11.654], [-10.636, 1.282, 11.794], [-10.827, 5.104, 11.85], [-6.72, 4.228, 12.21], [-3.847, 3.478, 12.802], [-1.198, 3.382, 13.084], [-9.248, 3.427, 13.061], [-11.795, 3.245, 13.131], [-9.254, 6.78, 13.174], [-3.878, 6.808, 13.173], [-1.291, 6.778, 13.243], [-11.825, 6.867, 13.262], [-6.623, 6.798, 13.23], [-5.278, 1.536, 14.345], [-2.623, 1.585, 14.354], [-7.887, 1.576, 14.359], [-10.449, 1.585, 14.402], [-0.006, 5.081, 14.441], [-10.512, 5.057, 14.431], [-5.268, 5.115, 14.409], [-7.905, 5.081, 14.42], [-0.046, 1.546, 14.486], [-2.608, 5.079, 14.475], [-3.973, 3.299, 15.597], [-6.566, 3.324, 15.592], [-1.334, 3.316, 15.648], [-9.163, 3.314, 15.624], [-3.95, 6.871, 15.633], [-9.175, 6.859, 15.654], [-11.781, 3.302, 15.678], [-1.327, 6.847, 15.7], [-11.774, 6.856, 15.718], [-6.586, 6.858, 15.674], [-10.47, 5.081, 16.936], [-10.475, 1.54, 16.915], [-0.04, 5.071, 16.961], [-0.045, 1.54, 16.971], [-2.66, 5.082, 16.946], [-2.642, 1.542, 16.881], [-5.256, 5.084, 16.901], [-5.27, 1.544, 16.86], [-7.874, 5.079, 16.922], [-7.867, 1.551, 16.884], [-11.774, 3.313, 18.19], [-11.781, 6.853, 18.213], [-1.355, 3.313, 18.186], [-1.349, 6.854, 18.2], [-3.958, 3.302, 18.131], [-3.959, 6.87, 18.157], [-6.564, 3.314, 18.13], [-6.567, 6.861, 18.163], [-9.175, 3.308, 18.163], [-9.172, 6.864, 18.169], [-0.046, 1.544, 19.459], [-0.051, 5.081, 19.464], [-2.653, 1.54, 19.415], [-2.658, 5.088, 19.446], [-5.265, 1.536, 19.389], [-5.26, 5.096, 19.41], [-7.874, 1.542, 19.408], [-7.871, 5.09, 19.426], [-10.479, 1.541, 19.44], [-10.476, 5.086, 19.45], [-1.353, 6.862, 20.716], [-1.348, 3.311, 20.719], [-3.951, 6.864, 20.696], [-3.974, 3.311, 20.632], [-6.58, 6.866, 20.686], [-6.563, 3.315, 20.624], [-9.184, 6.857, 20.685], [-9.172, 3.316, 20.679], [-11.781, 6.858, 20.727], [-11.784, 3.315, 20.697]]}, "structure_relaxed_in_r2scan": {"lattice_angstrom": [[0.0, 7.089, 0.0], [-13.038, 0.0, 0.0], [6.064, 2.754, 36.979]], "species": ["Cu", "Cu", "Cu", "Cu", "Cu", "Cu", "Cu", "Cu", "Cu", "Cu", "Cu", "Cu", "Cu", "Cu", "Cu", "Cu", "Cu", "Cu", "Cu", "Cu", "Cu", "Cu", "Cu", "Cu", "Cu", "Cu", "Cu", "Cu", "Cu", "Se", "Cu", "Se", "Se", "Se", "Se", "Se", "Cd", "Cd", "Se", "Cd", "Se", "Se", "Cd", "Cd", "Cd", "Se", "Cd", "Se", "Cd", "Se", "Cd", "Se", "Cd", "Se", "Cd", "Se", "Cd", "Se", "Cd", "Se", "Cd", "Se", "Cd", "Se", "Cd", "Se", "Cd", "Se", "Cd", "Se", "Cd", "Se", "Cd", "Se", "Cd", "Se", "Cd", "Se", "Cd", "Se", "Cd", "Se", "Cd", "Se", "Cd", "Se", "Cd", "Se", "Cd", "Se", "Cd", "Se", "Se", "Cd", "Cd", "Se", "Se", "Cd", "Cd", "Se", "Cd", "Se", "Cd", "Se", "Se", "Se", "Se", "Cu", "Cd", "Cd", "Cu", "Cu", "Cu", "Cu", "Cu", "Cu", "Cu", "Cu", "Cu", "Cu", "Cu", "Cu", "Cu", "Cu", "Cu", "Cu", "Cu", "Cu", "Cu", "Cu", "Cu", "Cu", "Cu", "Cu", "Cu", "Cu", "Cu", "Cu", "Cu", "Cu", "Cu", "Cu", "Cu", "Cu", "Cu", "Cu", "Cu", "Cu", "Cu", "Cu", "Cu", "Cu", "Cu", "Cu", "Cu", "Cu", "Cu", "Cu", "Cu", "Cu", "Cu", "Cu", "Cu", "Cu", "Cu", "Cu", "Cu", "Cu", "Cu", "Cu", "Cu", "Cu", "Cu", "Cu", "Cu", "Cu", "Cu", "Cu"], "cartesian_positions_angstrom": [[-11.318, 2.374, -15.017], [-11.31, 5.857, -15.017], [-8.707, 5.889, -14.974], [-8.694, 2.328, -14.99], [-0.889, 5.862, -14.999], [-6.098, 5.866, -14.965], [-0.882, 2.344, -14.994], [-6.1, 2.344, -14.96], [-3.49, 5.864, -14.968], [-3.493, 2.331, -14.966], [-12.62, 0.553, -13.863], [-10.016, 0.575, -13.85], [-4.8, 0.552, -13.785], [-2.197, 0.557, -13.794], [-7.379, 4.109, -13.733], [-2.182, 4.105, -13.737], [-12.608, 4.113, -13.72], [-4.785, 4.108, -13.697], [-7.411, 0.539, -13.725], [-10.002, 4.122, -13.705], [-11.337, 2.21, -12.525], [-8.708, 2.265, -12.508], [-11.268, 5.996, -12.499], [-0.877, 2.241, -12.474], [-6.061, 2.3, -12.428], [-3.467, 2.248, -12.439], [-0.889, 5.991, -12.464], [-3.457, 5.945, -12.419], [-6.077, 5.935, -12.418], [-8.618, 4.536, -11.641], [-8.986, 7.029, -11.635], [-12.674, 4.186, -11.243], [-4.745, 4.121, -11.223], [-2.201, 0.542, -10.976], [-6.785, 0.597, -10.91], [-11.097, 0.554, -10.622], [-2.189, 3.843, -10.533], [-10.221, 3.059, -10.101], [-6.546, 4.288, -8.354], [-2.228, 0.007, -8.249], [-2.2, 4.413, -7.999], [-10.777, 4.305, -7.897], [-6.513, 6.898, -8.214], [-10.831, 6.958, -8.021], [-8.461, 3.505, -6.825], [-8.636, 0.831, -6.92], [-4.515, 3.55, -6.919], [-4.387, 0.859, -6.953], [-13.051, 3.448, -6.857], [-13.074, 0.804, -6.933], [-4.346, 7.088, -4.391], [-4.346, 4.424, -4.391], [-13.038, 7.088, -4.391], [-13.038, 4.424, -4.391], [-8.692, 7.088, -4.391], [-8.692, 4.424, -4.391], [-6.519, 3.544, -3.136], [-6.519, 0.879, -3.136], [-2.173, 3.544, -3.136], [-2.173, 0.879, -3.136], [-10.865, 3.544, -3.136], [-10.865, 0.879, -3.136], [-2.173, 7.088, -0.627], [-2.173, 4.424, -0.627], [-10.865, 7.088, -0.627], [-10.865, 4.424, -0.627], [-6.519, 7.088, -0.627], [-6.519, 4.424, -0.627], [-4.346, 3.544, 0.627], [-4.346, 0.879, 0.627], [-13.038, 3.544, 0.627], [-13.038, 0.879, 0.627], [-8.692, 3.544, 0.627], [-8.692, 0.879, 0.627], [-13.038, 7.088, 3.136], [-13.038, 4.424, 3.136], [-8.692, 7.088, 3.136], [-8.692, 4.424, 3.136], [-4.346, 7.088, 3.136], [-4.346, 4.424, 3.136], [-2.173, 3.544, 4.391], [-2.173, 0.879, 4.391], [-10.865, 3.544, 4.391], [-10.865, 0.879, 4.391], [-6.519, 3.544, 4.391], [-6.519, 0.879, 4.391], [-10.921, 7.031, 6.884], [-10.99, 4.377, 6.919], [-6.531, 7.052, 6.852], [-6.566, 4.412, 6.875], [-2.077, 7.013, 6.876], [-2.08, 4.36, 6.94], [-4.311, 0.892, 7.931], [-8.768, 3.545, 8.084], [-4.341, 3.538, 8.044], [-8.714, 0.89, 8.012], [-13.023, 0.779, 8.285], [-13.036, 3.458, 8.425], [-4.449, 0.041, 10.391], [-4.598, 4.524, 10.478], [-8.488, 0.031, 10.473], [-8.889, 4.493, 10.575], [-13.021, 6.929, 10.771], [-13.016, 4.234, 10.997], [-2.321, 1.164, 11.672], [-6.464, 1.385, 11.545], [-10.653, 1.295, 11.784], [-10.816, 5.091, 11.867], [-6.725, 4.193, 12.216], [-3.843, 3.49, 12.811], [-1.201, 3.388, 13.081], [-9.244, 3.424, 13.088], [-11.787, 3.261, 13.146], [-9.232, 6.807, 13.162], [-3.891, 6.839, 13.182], [-1.289, 6.817, 13.245], [-11.827, 6.876, 13.249], [-6.595, 6.84, 13.216], [-5.258, 1.548, 14.38], [-2.619, 1.597, 14.372], [-7.886, 1.584, 14.372], [-10.446, 1.592, 14.404], [0.001, 5.093, 14.419], [-10.503, 5.084, 14.426], [-5.273, 5.13, 14.398], [-7.894, 5.104, 14.404], [-0.041, 1.564, 14.477], [-2.597, 5.102, 14.466], [-3.969, 3.316, 15.592], [-6.564, 3.333, 15.565], [-1.327, 3.331, 15.638], [-9.15, 3.326, 15.626], [-3.943, 6.875, 15.643], [-9.17, 6.874, 15.65], [-11.774, 3.32, 15.668], [-1.324, 6.861, 15.698], [-11.77, 6.874, 15.711], [-6.577, 6.879, 15.666], [-10.463, 5.093, 16.944], [-10.471, 1.547, 16.924], [-0.034, 5.081, 16.959], [-0.038, 1.555, 16.973], [-2.655, 5.089, 16.953], [-2.638, 1.55, 16.899], [-5.256, 5.082, 16.906], [-5.27, 1.56, 16.882], [-7.866, 5.088, 16.923], [-7.853, 1.56, 16.902], [-11.765, 3.318, 18.198], [-11.784, 6.859, 18.224], [-1.354, 3.316, 18.199], [-1.334, 6.861, 18.216], [-3.946, 3.31, 18.147], [-3.959, 6.876, 18.174], [-6.557, 3.319, 18.15], [-6.553, 6.861, 18.174], [-9.171, 3.314, 18.167], [-9.164, 6.873, 18.183], [-0.036, 1.544, 19.479], [-0.043, 5.082, 19.482], [-2.648, 1.541, 19.449], [-2.653, 5.096, 19.465], [-5.253, 1.54, 19.419], [-5.25, 5.098, 19.431], [-7.866, 1.542, 19.432], [-7.865, 5.094, 19.435], [-10.467, 1.543, 19.464], [-10.46, 5.091, 19.463], [-1.347, 6.868, 20.746], [-1.335, 3.308, 20.734], [-3.931, 6.866, 20.732], [-3.962, 3.313, 20.664], [-6.569, 6.871, 20.706], [-6.557, 3.317, 20.655], [-9.173, 6.853, 20.719], [-9.16, 3.313, 20.693], [-11.76, 6.858, 20.751], [-11.771, 3.314, 20.711]]}}, {"contact_face": "(111)", "contact_strains_percent": [6.7, -5.2], "area_angstrom2": 61.6, "formula": "Cd24Cu79Se28", "electron_barrier_eV": -0.04, "hole_barrier_eV": 1.45, "interface_energy_J_per_m2": 0.88, "k_mesh": [4, 4, 1], "largest_force_eV_per_angstrom": 0.053, "relaxation_settled": true, "thickest_mixed_layer_angstrom": 0.2, "contact_atoms": 79, "contact_atoms_over_3.6_angstrom_from_the_semiconductors": 55, "structure_from_the_learned_potential": {"lattice_angstrom": [[0.0, 7.089, 0.0], [-8.692, 0.0, 0.0], [3.241, 1.779, 38.711]], "species": ["Cu", "Cu", "Cu", "Cu", "Cu", "Cu", "Cu", "Cu", "Cu", "Cu", "Cu", "Cu", "Cu", "Cu", "Cu", "Cu", "Cu", "Cu", "Cu", "Cu", "Cu", "Cu", "Se", "Se", "Cu", "Se", "Se", "Cd", "Cd", "Cd", "Cd", "Se", "Se", "Cd", "Se", "Cd", "Se", "Cd", "Se", "Cd", "Se", "Cd", "Se", "Cd", "Se", "Cd", "Se", "Cd", "Se", "Cd", "Se", "Cd", "Se", "Cd", "Se", "Cd", "Se", "Cd", "Se", "Cd", "Se", "Cd", "Se", "Cd", "Se", "Se", "Se", "Cd", "Cd", "Cd", "Cd", "Se", "Se", "Cu", "Se", "Se", "Cu", "Cu", "Cu", "Cu", "Cu", "Cu", "Cu", "Cu", "Cu", "Cu", "Cu", "Cu", "Cu", "Cu", "Cu", "Cu", "Cu", "Cu", "Cu", "Cu", "Cu", "Cu", "Cu", "Cu", "Cu", "Cu", "Cu", "Cu", "Cu", "Cu", "Cu", "Cu", "Cu", "Cu", "Cu", "Cu", "Cu", "Cu", "Cu", "Cu", "Cu", "Cu", "Cu", "Cu", "Cu", "Cu", "Cu", "Cu", "Cu", "Cu", "Cu", "Cu", "Cu", "Cu", "Cu"], "cartesian_positions_angstrom": [[-3.757, 4.858, -15.355], [-4.554, 7.441, -15.314], [-5.355, 2.928, -15.337], [0.182, 6.186, -15.306], [-1.395, 4.229, -15.287], [-7.709, 3.58, -15.315], [-6.139, 5.536, -15.282], [-6.925, 0.983, -15.309], [-2.184, 6.808, -15.269], [-2.951, 2.3, -15.254], [-0.591, 1.658, -15.196], [-3.679, 6.28, -13.326], [-4.46, 1.815, -13.33], [-5.276, 4.318, -13.327], [-7.59, 5.022, -13.33], [-0.528, 3.097, -13.2], [-2.893, 3.756, -13.25], [-1.28, 5.707, -13.282], [-6.857, 2.423, -13.307], [-6.026, 6.982, -13.227], [-2.102, 1.139, -13.16], [-8.392, 0.52, -13.18], [-4.164, 4.877, -11.282], [-0.163, 4.738, -11.322], [-4.344, 0.45, -11.21], [-6.654, 0.894, -10.97], [-2.088, 0.824, -10.697], [-6.475, 3.568, -10.704], [-2.208, 3.34, -10.257], [-6.543, 7.033, -8.296], [-2.185, -0.051, -8.133], [-6.513, 4.374, -8.183], [-2.176, 4.407, -7.9], [-8.624, 3.485, -6.85], [-8.666, 0.838, -6.955], [-4.409, 3.481, -6.844], [-4.403, 0.832, -6.966], [-4.346, 7.088, -4.391], [-4.346, 4.424, -4.391], [-8.692, 7.088, -4.391], [-8.692, 4.424, -4.391], [-6.519, 3.544, -3.136], [-6.519, 0.879, -3.136], [-2.173, 3.544, -3.136], [-2.173, 0.879, -3.136], [-2.173, 7.088, -0.627], [-2.173, 4.424, -0.627], [-6.519, 7.088, -0.627], [-6.519, 4.424, -0.627], [-4.346, 3.544, 0.627], [-4.346, 0.879, 0.627], [-8.692, 3.544, 0.627], [-8.692, 0.879, 0.627], [-8.692, 7.088, 3.136], [-8.692, 4.424, 3.136], [-4.346, 7.088, 3.136], [-4.346, 4.424, 3.136], [-2.173, 3.544, 4.391], [-2.173, 0.879, 4.391], [-6.519, 3.544, 4.391], [-6.519, 0.879, 4.391], [-6.481, 7.043, 6.843], [-6.459, 4.39, 6.959], [-2.228, 7.024, 6.855], [-2.186, 4.378, 6.955], [-0.008, 0.901, 7.928], [-4.363, 0.806, 8.167], [0.026, 3.538, 8.157], [-4.322, 3.458, 8.261], [-8.56, 0.011, 10.358], [-4.579, 6.969, 10.642], [-8.601, 4.529, 10.71], [-3.975, 4.36, 10.887], [-6.309, 4.489, 11.091], [-6.6, 1.64, 11.229], [-2.157, 0.969, 11.354], [-0.231, 4.022, 13.116], [-4.17, 2.68, 13.192], [-1.034, 6.544, 13.16], [-2.62, 4.611, 13.188], [-4.978, 5.24, 13.18], [-7.33, 5.876, 13.188], [-8.124, 1.333, 13.184], [-5.726, 0.672, 13.24], [-6.556, 3.275, 13.252], [-3.378, 0.102, 13.268], [-1.77, 2.141, 13.327], [-0.135, 5.421, 15.186], [-8.069, 2.819, 15.199], [-4.855, 6.677, 15.228], [-6.455, 4.743, 15.221], [-4.088, 4.099, 15.24], [-7.241, 0.228, 15.244], [-2.498, 6.026, 15.249], [-1.706, 3.522, 15.253], [-0.905, 0.87, 15.248], [-3.296, 1.563, 15.276], [-5.659, 2.169, 15.262], [-3.194, 2.992, 17.298], [-2.399, 0.39, 17.271], [-1.606, 4.916, 17.295], [-5.57, 3.627, 17.285], [-4.774, 1.035, 17.295], [-3.982, 5.545, 17.284], [-7.943, 4.266, 17.25], [-7.15, 1.688, 17.264], [-6.345, 6.186, 17.279], [-0.83, 2.329, 17.272], [-0.022, 6.827, 17.287], [-4.679, 2.49, 19.327], [-3.884, -0.099, 19.324], [-3.089, 4.42, 19.338], [-7.048, 3.132, 19.319], [-6.256, 0.554, 19.331], [-5.46, 5.06, 19.341], [-0.722, 3.76, 19.319], [-8.624, 1.198, 19.318], [-7.826, 5.691, 19.334], [-2.307, 1.831, 19.315], [-1.504, 6.35, 19.329], [-6.159, 2.015, 21.39], [-5.366, 6.506, 21.385], [-4.567, 3.919, 21.384], [-8.521, 2.638, 21.385], [-7.73, 0.064, 21.364], [-6.93, 4.553, 21.4], [-2.203, 3.263, 21.36], [-1.415, 0.704, 21.358], [-0.614, 5.187, 21.365], [-3.789, 1.344, 21.359], [-2.988, 5.869, 21.363]]}, "structure_relaxed_in_r2scan": {"lattice_angstrom": [[0.0, 7.089, 0.0], [-8.692, 0.0, 0.0], [3.214, 1.766, 38.743]], "species": ["Cu", "Cu", "Cu", "Cu", "Cu", "Cu", "Cu", "Cu", "Cu", "Cu", "Cu", "Cu", "Cu", "Cu", "Cu", "Cu", "Cu", "Cu", "Cu", "Cu", "Cu", "Cu", "Se", "Se", "Cu", "Se", "Se", "Cd", "Cd", "Cd", "Cd", "Se", "Se", "Cd", "Se", "Cd", "Se", "Cd", "Se", "Cd", "Se", "Cd", "Se", "Cd", "Se", "Cd", "Se", "Cd", "Se", "Cd", "Se", "Cd", "Se", "Cd", "Se", "Cd", "Se", "Cd", "Se", "Cd", "Se", "Cd", "Se", "Cd", "Se", "Se", "Se", "Cd", "Cd", "Cd", "Cd", "Se", "Se", "Cu", "Se", "Se", "Cu", "Cu", "Cu", "Cu", "Cu", "Cu", "Cu", "Cu", "Cu", "Cu", "Cu", "Cu", "Cu", "Cu", "Cu", "Cu", "Cu", "Cu", "Cu", "Cu", "Cu", "Cu", "Cu", "Cu", "Cu", "Cu", "Cu", "Cu", "Cu", "Cu", "Cu", "Cu", "Cu", "Cu", "Cu", "Cu", "Cu", "Cu", "Cu", "Cu", "Cu", "Cu", "Cu", "Cu", "Cu", "Cu", "Cu", "Cu", "Cu", "Cu", "Cu", "Cu", "Cu", "Cu", "Cu"], "cartesian_positions_angstrom": [[-3.767, 4.853, -15.361], [-4.553, 7.445, -15.325], [-5.359, 2.924, -15.352], [0.179, 6.18, -15.31], [-1.398, 4.235, -15.28], [-7.72, 3.591, -15.323], [-6.139, 5.541, -15.289], [-6.931, 0.974, -15.319], [-2.183, 6.799, -15.278], [-2.958, 2.299, -15.275], [-0.597, 1.667, -15.206], [-3.686, 6.277, -13.346], [-4.47, 1.813, -13.343], [-5.288, 4.307, -13.32], [-7.596, 5.033, -13.324], [-0.534, 3.1, -13.184], [-2.904, 3.751, -13.269], [-1.294, 5.701, -13.266], [-6.86, 2.423, -13.338], [-6.034, 6.994, -13.219], [-2.114, 1.138, -13.172], [-8.407, 0.518, -13.219], [-4.172, 4.908, -11.273], [-0.135, 4.782, -11.287], [-4.33, 0.454, -11.242], [-6.634, 0.873, -10.901], [-2.075, 0.838, -10.689], [-6.47, 3.537, -10.728], [-2.185, 3.366, -10.304], [-6.534, 7.036, -8.315], [-2.182, -0.032, -8.14], [-6.513, 4.371, -8.174], [-2.172, 4.416, -7.902], [-8.627, 3.481, -6.867], [-8.657, 0.828, -6.937], [-4.405, 3.478, -6.862], [-4.4, 0.826, -6.941], [-4.346, 7.088, -4.391], [-4.346, 4.424, -4.391], [-8.692, 7.088, -4.391], [-8.692, 4.424, -4.391], [-6.519, 3.544, -3.136], [-6.519, 0.879, -3.136], [-2.173, 3.544, -3.136], [-2.173, 0.879, -3.136], [-2.173, 7.088, -0.627], [-2.173, 4.424, -0.627], [-6.519, 7.088, -0.627], [-6.519, 4.424, -0.627], [-4.346, 3.544, 0.627], [-4.346, 0.879, 0.627], [-8.692, 3.544, 0.627], [-8.692, 0.879, 0.627], [-8.692, 7.088, 3.136], [-8.692, 4.424, 3.136], [-4.346, 7.088, 3.136], [-4.346, 4.424, 3.136], [-2.173, 3.544, 4.391], [-2.173, 0.879, 4.391], [-6.519, 3.544, 4.391], [-6.519, 0.879, 4.391], [-6.486, 7.031, 6.854], [-6.468, 4.378, 6.933], [-2.234, 7.016, 6.868], [-2.2, 4.368, 6.93], [-0.012, 0.894, 7.911], [-4.367, 0.804, 8.148], [0.014, 3.535, 8.152], [-4.339, 3.463, 8.265], [-8.566, -0.02, 10.366], [-4.576, 6.964, 10.662], [-8.656, 4.5, 10.674], [-4.034, 4.354, 10.84], [-6.363, 4.419, 11.091], [-6.608, 1.624, 11.197], [-2.155, 0.991, 11.332], [-0.204, 4.036, 13.124], [-4.149, 2.696, 13.225], [-1.004, 6.555, 13.161], [-2.592, 4.632, 13.2], [-4.972, 5.245, 13.18], [-7.305, 5.896, 13.21], [-8.096, 1.346, 13.197], [-5.695, 0.703, 13.228], [-6.533, 3.286, 13.274], [-3.359, 0.096, 13.255], [-1.744, 2.151, 13.31], [-0.117, 5.442, 15.201], [-8.056, 2.82, 15.207], [-4.844, 6.691, 15.233], [-6.442, 4.75, 15.238], [-4.072, 4.11, 15.247], [-7.221, 0.246, 15.253], [-2.487, 6.037, 15.251], [-1.688, 3.531, 15.246], [-0.893, 0.875, 15.244], [-3.272, 1.568, 15.271], [-5.642, 2.178, 15.271], [-3.193, 2.994, 17.309], [-2.402, 0.389, 17.279], [-1.608, 4.914, 17.301], [-5.567, 3.631, 17.299], [-4.774, 1.042, 17.302], [-3.982, 5.546, 17.288], [-7.946, 4.272, 17.259], [-7.147, 1.696, 17.282], [-6.349, 6.193, 17.286], [-0.833, 2.33, 17.279], [-0.018, 6.835, 17.301], [-4.678, 2.489, 19.339], [-3.888, -0.104, 19.33], [-3.092, 4.423, 19.351], [-7.048, 3.137, 19.333], [-6.257, 0.553, 19.353], [-5.464, 5.065, 19.353], [-0.727, 3.75, 19.333], [-8.626, 1.203, 19.332], [-7.832, 5.685, 19.35], [-2.312, 1.822, 19.33], [-1.506, 6.353, 19.334], [-6.163, 2.016, 21.411], [-5.374, 6.499, 21.402], [-4.573, 3.918, 21.396], [-8.527, 2.63, 21.406], [-7.74, 0.056, 21.38], [-6.936, 4.551, 21.422], [-2.215, 3.256, 21.375], [-1.418, 0.699, 21.378], [-0.625, 5.178, 21.373], [-3.802, 1.33, 21.371], [-2.993, 5.868, 21.382]]}}, {"contact_face": "(110)", "contact_strains_percent": [5.2, -2.9], "area_angstrom2": 92.4, "formula": "Cd37Cu101Se41", "electron_barrier_eV": -0.05, "hole_barrier_eV": 1.46, "interface_energy_J_per_m2": 1.11, "k_mesh": [4, 2, 1], "largest_force_eV_per_angstrom": 0.043, "relaxation_settled": true, "thickest_mixed_layer_angstrom": 0.1, "contact_atoms": 101, "contact_atoms_over_3.6_angstrom_from_the_semiconductors": 68, "structure_from_the_learned_potential": {"lattice_angstrom": [[4.346, 7.089, 0.0], [-8.692, 7.089, 0.0], [3.65, -4.04, 37.028]], "species": ["Cu", "Cu", "Cu", "Cu", "Cu", "Cu", "Cu", "Cu", "Cu", "Cu", "Cu", "Cu", "Cu", "Cu", "Cu", "Cu", "Cu", "Cu", "Cu", "Cu", "Cu", "Cu", "Cu", "Cu", "Cu", "Cu", "Cu", "Cu", "Cu", "Cu", "Se", "Se", "Cd", "Se", "Se", "Se", "Cd", "Se", "Cd", "Cd", "Cd", "Cd", "Se", "Cd", "Se", "Se", "Cd", "Se", "Cd", "Se", "Cd", "Se", "Cd", "Se", "Cd", "Se", "Cd", "Se", "Cd", "Se", "Cd", "Se", "Cd", "Se", "Cd", "Se", "Cd", "Se", "Cd", "Se", "Cd", "Se", "Cd", "Se", "Cd", "Se", "Cd", "Se", "Cd", "Se", "Cd", "Se", "Cd", "Se", "Cd", "Se", "Cd", "Se", "Cd", "Se", "Cd", "Se", "Cd", "Se", "Cd", "Se", "Cd", "Se", "Se", "Cd", "Cd", "Se", "Se", "Cd", "Cd", "Se", "Cu", "Se", "Se", "Cu", "Cu", "Cu", "Cu", "Cu", "Cu", "Cu", "Cu", "Cu", "Cu", "Cu", "Cu", "Cu", "Cu", "Cu", "Cu", "Cu", "Cu", "Cu", "Cu", "Cu", "Cu", "Cu", "Cu", "Cu", "Cu", "Cu", "Cu", "Cu", "Cu", "Cu", "Cu", "Cu", "Cu", "Cu", "Cu", "Cu", "Cu", "Cu", "Cu", "Cu", "Cu", "Cu", "Cu", "Cu", "Cu", "Cu", "Cu", "Cu", "Cu", "Cu", "Cu", "Cu", "Cu", "Cu", "Cu", "Cu", "Cu", "Cu", "Cu", "Cu", "Cu", "Cu", "Cu", "Cu", "Cu", "Cu", "Cu", "Cu", "Cu"], "cartesian_positions_angstrom": [[-3.484, 11.071, -15.617], [0.866, 5.413, -15.543], [-1.301, 8.262, -15.571], [-5.686, 5.445, -15.566], [0.884, 9.668, -15.531], [-7.866, 8.236, -15.517], [-5.672, 9.681, -15.507], [-1.323, 3.981, -15.498], [-3.496, 6.816, -15.509], [2.998, 6.817, -15.454], [-1.303, 10.407, -14.39], [-3.529, 8.913, -14.363], [-3.506, 13.205, -14.321], [-1.322, 6.154, -14.301], [0.869, 3.225, -14.29], [-5.671, 7.562, -14.302], [0.834, 7.574, -14.23], [-3.453, 4.752, -14.233], [-1.307, 1.832, -14.221], [-5.666, 11.77, -14.203], [-3.34, 10.994, -13.191], [0.849, 5.379, -13.142], [-1.467, 8.348, -13.123], [0.819, 9.704, -13.045], [-1.247, 3.976, -13.034], [-5.763, 5.467, -13.07], [-7.827, 8.2, -12.979], [-5.58, 9.592, -12.916], [3.018, 6.831, -12.876], [-3.534, 6.902, -12.863], [-4.885, 11.787, -11.687], [-4.036, 4.59, -11.663], [0.267, 7.451, -11.406], [-6.322, 7.809, -11.114], [-0.075, 4.731, -11.051], [-2.331, 8.058, -10.811], [-2.221, 10.756, -10.771], [2.69, 7.883, -10.556], [1.958, 3.18, -10.331], [-2.167, 3.287, -10.2], [-6.5, 7.136, -8.39], [-2.17, 7.094, -8.243], [-2.205, 11.543, -8.256], [2.209, 6.941, -8.091], [2.172, 4.298, -7.973], [-2.23, 4.45, -7.903], [-0.129, 10.605, -6.869], [0.004, 7.941, -6.961], [-4.27, 10.575, -6.861], [-4.355, 7.925, -6.977], [-0.037, 3.434, -6.812], [0.059, 0.802, -6.938], [0.0, 7.088, -4.391], [0.0, 4.424, -4.391], [-4.346, 7.088, -4.391], [-4.346, 4.424, -4.391], [-4.346, 14.177, -4.391], [-4.346, 11.513, -4.391], [-2.173, 3.544, -3.136], [2.173, 7.968, -3.136], [-2.173, 10.633, -3.136], [-2.173, 7.968, -3.136], [-6.519, 10.633, -3.136], [-6.519, 7.968, -3.136], [2.173, 7.088, -0.627], [2.173, 4.424, -0.627], [-2.173, 7.088, -0.627], [-2.173, 4.424, -0.627], [-6.519, 7.088, -0.627], [-2.173, 11.513, -0.627], [0.0, 3.544, 0.627], [0.0, 0.879, 0.627], [0.0, 10.633, 0.627], [0.0, 7.968, 0.627], [-4.346, 10.633, 0.627], [-4.346, 7.968, 0.627], [-4.346, 14.177, 3.136], [-4.346, 11.513, 3.136], [0.0, 7.088, 3.136], [0.0, 4.424, 3.136], [-4.346, 7.088, 3.136], [-4.346, 4.424, 3.136], [-6.519, 10.633, 4.391], [-6.519, 7.968, 4.391], [-2.173, 3.544, 4.391], [2.173, 7.968, 4.391], [-2.173, 10.633, 4.391], [-2.173, 7.968, 4.391], [-6.429, 7.0, 6.854], [-2.053, 11.445, 6.96], [2.053, 7.107, 6.874], [2.128, 4.435, 6.884], [-2.11, 7.086, 6.888], [-2.24, 4.408, 6.943], [-4.334, 10.449, 7.776], [0.01, 0.823, 7.916], [-0.034, 3.464, 8.049], [-0.028, 7.965, 8.292], [-4.279, 7.861, 8.204], [-4.283, 3.539, 8.453], [-4.505, 13.727, 10.153], [-4.638, 11.128, 10.404], [-0.379, 4.402, 10.545], [-0.44, 7.108, 10.806], [-3.725, 8.269, 10.829], [-4.338, 4.145, 11.198], [1.896, 4.163, 11.296], [2.336, 8.289, 11.375], [-6.499, 7.19, 11.407], [-2.023, 3.593, 12.398], [0.046, 9.172, 12.552], [-4.07, 6.259, 12.574], [-1.98, 11.994, 12.582], [0.116, 0.701, 12.672], [-4.173, 10.578, 12.667], [2.29, 6.295, 12.702], [-6.382, 9.206, 12.714], [-2.047, 7.764, 12.74], [0.134, 4.927, 12.804], [-4.164, 8.422, 13.866], [2.316, 8.526, 13.88], [-4.146, 4.181, 13.9], [-2.029, 9.908, 13.91], [0.098, 7.099, 13.905], [2.336, 4.209, 13.911], [-6.378, 7.021, 13.919], [-4.173, 12.697, 13.938], [-2.004, 5.621, 13.929], [0.164, 2.807, 13.982], [-4.183, 6.325, 15.13], [-4.18, 10.552, 15.137], [-2.003, 3.521, 15.132], [-2.001, 11.995, 15.154], [0.146, 9.186, 15.154], [2.337, 6.345, 15.16], [0.144, 0.663, 15.19], [-6.356, 9.168, 15.182], [-2.026, 7.77, 15.208], [0.167, 4.961, 15.211], [0.157, 2.796, 16.462], [-6.362, 7.032, 16.42], [-4.182, 4.218, 16.422], [2.319, 8.483, 16.398], [-4.178, 12.697, 16.436], [-2.014, 9.885, 16.458], [0.164, 7.074, 16.441], [2.345, 4.204, 16.449], [-4.199, 8.444, 16.426], [-2.02, 5.644, 16.457], [0.154, 0.654, 17.714], [-2.011, 12.003, 17.698], [0.15, 9.195, 17.693], [2.338, 6.342, 17.67], [-4.183, 10.574, 17.677], [-2.023, 7.767, 17.726], [0.16, 4.923, 17.691], [-6.365, 9.155, 17.7], [-4.193, 6.336, 17.691], [-2.014, 3.516, 17.682], [-4.178, 12.704, 18.962], [-2.026, 9.883, 18.999], [0.159, 7.054, 18.936], [2.338, 4.198, 18.959], [-4.193, 8.458, 18.964], [-2.022, 5.646, 18.98], [0.16, 2.776, 18.98], [-6.366, 7.033, 18.978], [-4.19, 4.22, 18.97], [2.322, 8.481, 18.939], [-4.18, 10.586, 20.22], [-2.014, 7.761, 20.267], [0.158, 4.906, 20.178], [-6.356, 9.159, 20.229], [-4.199, 6.334, 20.224], [-2.022, 3.522, 20.204], [0.147, 0.657, 20.258], [-2.015, 11.993, 20.24], [0.135, 9.181, 20.203], [2.354, 6.346, 20.164]]}, "structure_relaxed_in_r2scan": {"lattice_angstrom": [[4.346, 7.089, 0.0], [-8.692, 7.089, 0.0], [3.659, -4.038, 37.014]], "species": ["Cu", "Cu", "Cu", "Cu", "Cu", "Cu", "Cu", "Cu", "Cu", "Cu", "Cu", "Cu", "Cu", "Cu", "Cu", "Cu", "Cu", "Cu", "Cu", "Cu", "Cu", "Cu", "Cu", "Cu", "Cu", "Cu", "Cu", "Cu", "Cu", "Cu", "Se", "Se", "Cd", "Se", "Se", "Se", "Cd", "Se", "Cd", "Cd", "Cd", "Cd", "Se", "Cd", "Se", "Se", "Cd", "Se", "Cd", "Se", "Cd", "Se", "Cd", "Se", "Cd", "Se", "Cd", "Se", "Cd", "Se", "Cd", "Se", "Cd", "Se", "Cd", "Se", "Cd", "Se", "Cd", "Se", "Cd", "Se", "Cd", "Se", "Cd", "Se", "Cd", "Se", "Cd", "Se", "Cd", "Se", "Cd", "Se", "Cd", "Se", "Cd", "Se", "Cd", "Se", "Cd", "Se", "Cd", "Se", "Cd", "Se", "Cd", "Se", "Se", "Cd", "Cd", "Se", "Se", "Cd", "Cd", "Se", "Cu", "Se", "Se", "Cu", "Cu", "Cu", "Cu", "Cu", "Cu", "Cu", "Cu", "Cu", "Cu", "Cu", "Cu", "Cu", "Cu", "Cu", "Cu", "Cu", "Cu", "Cu", "Cu", "Cu", "Cu", "Cu", "Cu", "Cu", "Cu", "Cu", "Cu", "Cu", "Cu", "Cu", "Cu", "Cu", "Cu", "Cu", "Cu", "Cu", "Cu", "Cu", "Cu", "Cu", "Cu", "Cu", "Cu", "Cu", "Cu", "Cu", "Cu", "Cu", "Cu", "Cu", "Cu", "Cu", "Cu", "Cu", "Cu", "Cu", "Cu", "Cu", "Cu", "Cu", "Cu", "Cu", "Cu", "Cu", "Cu", "Cu", "Cu", "Cu", "Cu"], "cartesian_positions_angstrom": [[-3.492, 11.071, -15.622], [0.868, 5.411, -15.55], [-1.309, 8.26, -15.574], [-5.678, 5.442, -15.578], [0.878, 9.68, -15.538], [-7.862, 8.233, -15.508], [-5.68, 9.676, -15.51], [-1.316, 3.984, -15.498], [-3.49, 6.814, -15.511], [3.011, 6.819, -15.455], [-1.299, 10.408, -14.402], [-3.534, 8.909, -14.376], [-3.486, 13.198, -14.318], [-1.318, 6.164, -14.288], [0.874, 3.226, -14.286], [-5.663, 7.552, -14.302], [0.837, 7.582, -14.242], [-3.446, 4.759, -14.237], [-1.302, 1.84, -14.219], [-5.651, 11.771, -14.218], [-3.336, 10.978, -13.202], [0.86, 5.382, -13.152], [-1.484, 8.368, -13.129], [0.822, 9.731, -13.05], [-1.243, 3.982, -13.045], [-5.743, 5.443, -13.097], [-7.809, 8.196, -12.993], [-5.593, 9.598, -12.94], [3.034, 6.831, -12.891], [-3.526, 6.896, -12.882], [-4.88, 11.778, -11.691], [-4.068, 4.617, -11.618], [0.285, 7.467, -11.484], [-6.353, 7.858, -11.073], [-0.077, 4.752, -11.054], [-2.331, 8.043, -10.802], [-2.225, 10.752, -10.794], [2.691, 7.866, -10.537], [1.962, 3.222, -10.315], [-2.165, 3.283, -10.237], [-6.502, 7.143, -8.422], [-2.173, 7.094, -8.269], [-2.212, 11.541, -8.248], [2.2, 6.967, -8.086], [2.168, 4.327, -7.939], [-2.23, 4.446, -7.91], [-0.129, 10.607, -6.886], [-0.009, 7.944, -6.942], [-4.267, 10.564, -6.872], [-4.358, 7.916, -6.965], [-0.048, 3.431, -6.823], [0.067, 0.801, -6.922], [0.0, 7.088, -4.391], [0.0, 4.424, -4.391], [-4.346, 7.088, -4.391], [-4.346, 4.424, -4.391], [-4.346, 14.177, -4.391], [-4.346, 11.513, -4.391], [-2.173, 3.544, -3.136], [2.173, 7.968, -3.136], [-2.173, 10.633, -3.136], [-2.173, 7.968, -3.136], [-6.519, 10.633, -3.136], [-6.519, 7.968, -3.136], [2.173, 7.088, -0.627], [2.173, 4.424, -0.627], [-2.173, 7.088, -0.627], [-2.173, 4.424, -0.627], [-6.519, 7.088, -0.627], [-2.173, 11.513, -0.627], [0.0, 3.544, 0.627], [0.0, 0.879, 0.627], [0.0, 10.633, 0.627], [0.0, 7.968, 0.627], [-4.346, 10.633, 0.627], [-4.346, 7.968, 0.627], [-4.346, 14.177, 3.136], [-4.346, 11.513, 3.136], [0.0, 7.088, 3.136], [0.0, 4.424, 3.136], [-4.346, 7.088, 3.136], [-4.346, 4.424, 3.136], [-6.519, 10.633, 4.391], [-6.519, 7.968, 4.391], [-2.173, 3.544, 4.391], [2.173, 7.968, 4.391], [-2.173, 10.633, 4.391], [-2.173, 7.968, 4.391], [-6.418, 6.998, 6.866], [-2.054, 11.446, 6.945], [2.047, 7.111, 6.889], [2.119, 4.44, 6.865], [-2.108, 7.072, 6.902], [-2.241, 4.399, 6.93], [-4.344, 10.468, 7.786], [0.015, 0.828, 7.891], [-0.031, 3.469, 8.073], [-0.028, 7.969, 8.276], [-4.279, 7.875, 8.185], [-4.288, 3.558, 8.483], [-4.495, 13.755, 10.16], [-4.652, 11.148, 10.391], [-0.375, 4.41, 10.545], [-0.435, 7.126, 10.835], [-3.707, 8.268, 10.842], [-4.328, 4.156, 11.187], [1.898, 4.157, 11.337], [2.344, 8.279, 11.359], [-6.5, 7.208, 11.401], [-2.025, 3.584, 12.446], [0.03, 9.191, 12.556], [-4.076, 6.265, 12.588], [-1.981, 11.988, 12.581], [0.12, 0.688, 12.703], [-4.173, 10.568, 12.657], [2.294, 6.292, 12.706], [-6.387, 9.205, 12.733], [-2.051, 7.765, 12.747], [0.119, 4.931, 12.81], [-4.177, 8.416, 13.864], [2.311, 8.526, 13.878], [-4.145, 4.189, 13.921], [-2.038, 9.917, 13.923], [0.1, 7.111, 13.896], [2.339, 4.206, 13.921], [-6.387, 7.009, 13.922], [-4.175, 12.689, 13.94], [-2.011, 5.618, 13.935], [0.155, 2.807, 13.979], [-4.185, 6.327, 15.14], [-4.183, 10.552, 15.138], [-2.005, 3.516, 15.13], [-2.0, 11.996, 15.159], [0.136, 9.191, 15.156], [2.318, 6.346, 15.164], [0.14, 0.66, 15.197], [-6.36, 9.161, 15.189], [-2.031, 7.771, 15.215], [0.16, 4.958, 15.206], [0.16, 2.795, 16.472], [-6.358, 7.032, 16.436], [-4.186, 4.22, 16.443], [2.318, 8.477, 16.405], [-4.187, 12.696, 16.442], [-2.016, 9.887, 16.467], [0.157, 7.075, 16.435], [2.343, 4.2, 16.454], [-4.202, 8.452, 16.43], [-2.022, 5.64, 16.458], [0.15, 0.655, 17.705], [-2.018, 12.004, 17.699], [0.143, 9.19, 17.687], [2.339, 6.335, 17.667], [-4.183, 10.575, 17.676], [-2.019, 7.766, 17.717], [0.165, 4.927, 17.679], [-6.36, 9.158, 17.703], [-4.191, 6.341, 17.692], [-2.005, 3.514, 17.676], [-4.172, 12.707, 18.956], [-2.022, 9.884, 18.993], [0.17, 7.053, 18.926], [2.345, 4.198, 18.954], [-4.187, 8.463, 18.956], [-2.014, 5.645, 18.966], [0.165, 2.779, 18.971], [-6.373, 7.033, 18.977], [-4.193, 4.22, 18.969], [2.321, 8.48, 18.928], [-4.174, 10.59, 20.207], [-2.006, 7.76, 20.244], [0.166, 4.903, 20.152], [-6.342, 9.159, 20.217], [-4.194, 6.336, 20.207], [-2.017, 3.523, 20.182], [0.152, 0.662, 20.235], [-2.014, 11.995, 20.229], [0.141, 9.18, 20.188], [2.355, 6.348, 20.147]]}}], "notes_on_the_results": {"notes": ["in cells 1, 2, 3 and 4 the two interfaces together are rich in the semiconductor's anions, as the search could choose among a face's endings and add atoms; a real contact with fewer to draw on could have another barrier", "at electron barriers under 0.16 eV the Fermi level is inside r²SCAN's own conduction band, whose electrons may hold the barrier up", "the search could add or remove atoms at the chemical potentials given, as if from a reservoir, and the interface energy includes what that gained; had the two crystals been their only source, with pure elements left over, the same cells would give 1.35 J/m², or less if those elements reacted in turn", "the calculated gap is 0.2 to 0.4 eV narrower than the measured one"]}, "run_times": ["structure search with the learned potential PET-MAD, 7 runs (124 to 201 atoms): 646 to 1,082 s each on 16 vCPUs (AMD EPYC, Intel Xeon).", "r²SCAN relaxation in our DFT code (188 atoms): 631 s on 60 vCPUs (AMD EPYC).", "r²SCAN single point in our DFT code (188 atoms): 1,776 s on 60 vCPUs (AMD EPYC).", "r²SCAN relaxation in our DFT code, 3 runs (131 to 179 atoms): 432 to 600 s each on 16 vCPUs (AMD EPYC, Intel Xeon).", "r²SCAN single point in our DFT code, 2 runs (178 to 179 atoms): 402 to 577 s each on 60 vCPUs (AMD EPYC, Intel Xeon).", "r²SCAN single point in our DFT code (131 atoms): 413 s on 16 vCPUs (Intel Xeon)."]}